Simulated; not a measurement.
{"formula": "Ca7As3N2", "space_group": "Cmmm", "property": "Bader charges", "method": {"name": "r²SCAN+rVV10, with Bader's analysis of the density", "program": "our DFT code", "known_error": "In our tests on over 100 crystals, our DFT code's and VASP's mean charges of an element differed by 0.01 e in the median, and by about 0.3 e at most, in perchlorates, where our DFT code's match a calculation with all the electrons."}, "notes": ["Sites are numbered by element in the order of the structure's list, and are given only where an element's atoms differ by 0.05 e or more.", "A Bader charge is not an oxidation state: in a salt it's usually smaller, and in an alloy it also counts how the atoms share the space.", "Our own script averages the atoms' charges, and gives any maximum of the density on a bond between two like atoms of a non-metal or metalloid to those atoms.", "Electrons between the atoms, as in an electride, count as an atom's unless the density has a maximum there."], "structure": {"cell": {"a": 4.744, "b": 24.042, "c": 4.594}, "sites": [["Ca", "2a", 0, 0, 0], ["Ca", "4i", 0, 0.1981, 0], ["Ca", "4i", 0, 0.401, 0], ["Ca", "4j", 0, 0.0987, 0.5], ["As", "2c", 0.5, 0, 0.5], ["As", "4j", 0, 0.3147, 0.5], ["N", "4i", 0, 0.0995, 0]], "relaxed_in": "r²SCAN+rVV10", "starting_structure": "a calculated one from the Alexandria database"}, "values": {"mean_charges_e": {"Ca": 1.38, "As": -1.91, "N": -1.97}, "charges_of_unlike_sites_e": {"As1": -2.04, "As2": -1.85}, "mean_basin_volumes_Å3": {"Ca": 14.1, "As": 42.7, "N": 17.6}}, "ground_state": {"method": "r²SCAN+rVV10", "program": "our DFT code", "energy_above_hull_meV_per_atom": 110, "magnetic_order": "none"}, "run_times": {"this_property": ["Our DFT code, r²SCAN+rVV10 single point with Bader charges (12 atoms, 336 k-points): 14 s on 16 vCPUs (AMD EPYC)."]}}